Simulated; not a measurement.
{"formula": "TlPuVCl6", "space_group": "P-31c", "property": "relaxed structure and formation energy", "method": {"name": "r²SCAN+U (U = 1 eV on Pu and 1 eV on V)", "program": "dft", "known_error": "On 18 oxides and halides of Np and Pu in our tests, each left out of the fit of its elements' energies, it missed measured formation enthalpies by 0.04 eV per atom on average, but, partly against estimated enthalpies, it put some halides 0.05 to 0.27 too low."}, "notes": ["A learned potential took the relaxation's first steps, and DFT finished it. No distortion of lower symmetry was looked for, except any that an order of spins or orbitals brings, so the crystal may be unstable against one.", "The values with spin–orbit coupling rest on a further run, with no atom moved and the spins started along c. All the others leave it out.", "The hull is built from a list of measured and predicted phases of these elements, in the same method. Most of those were relaxed by a learned potential and then loosely by DFT, which in a few left the potential's cell as it was.", "The energies of the metals with a U, and of O₂, F₂ and Cl₂, each have a shift that is fitted to measured formation enthalpies.", "The density takes Pu's mass number as 244.", "The formation energy is relative to hcp Tl, Pu's fitted energy, V's fitted energy and Cl₂'s fitted energy.", "Our list of phases has no other structure of this formula, so none was compared.", "The moments on plutonium are the spins alone, without the orbital moment, which opposes the spin and is usually as large or larger. The real moments on plutonium, and their order, may be quite different, or they may vanish. With five 5f electrons plutonium's real moment is about 1 μB at most, and with six it is zero, so a larger spin here doesn't mean a larger real moment.", "Plutonium has no stable isotope, so this crystal is radioactive.", "Its gap is called direct or indirect in the zone of the magnetic cell, which is twice as large as the crystal's primitive cell and folds its bands.", "The formation energy isn't corrected for spin–orbit coupling.", "In our tests on five chlorides and bromides, the gap in r²SCAN with a U was up to 1.5 eV too narrow.", "r²SCAN+U can choose the wrong magnetic order, or give one to a crystal that really has none."], "caution": "Some of these results are doubtful; see the notes after them.", "structure": {"cell": {"a": 6.823, "c": 13.94}, "sites": [["Tl", "2b", 0, 0, 0], ["Pu", "2c", "1/3", "2/3", 0.25], ["V", "2d", "2/3", "1/3", 0.25], ["Cl", "12i", 0.0253, 0.3777, 0.6446]], "relaxed_in": "r²SCAN+U (U = 1 eV on Pu and 1 eV on V)", "before_relaxation": {"source": "a calculated one from the Alexandria database", "space_group": "P-31c", "cell": {"a": 6.783, "c": 14.215}, "sites": [["Tl", "2b", 0, 0, 0], ["Pu", "2c", "1/3", "2/3", 0.25], ["V", "2d", "2/3", "1/3", 0.25], ["Cl", "12i", 0.0318, 0.3804, 0.6472]]}}, "values": {"formation_energy_eV_per_atom": -1.876, "energy_above_hull_meV_per_atom": 38, "band_gap_eV": 1.51, "gap_is_direct": true, "least_direct_gap_eV": 1.51, "density_g_per_cm3": 4.21, "volume_Å3_per_atom": 31.23, "magnetic_order": "antiferromagnetic", "kind_of_order_is_decided_in_this_method": true, "net_moment_μB_per_formula_unit": 0.0, "band_gap_with_spin_orbit_eV": 1.69, "dimensions_of_bonding": 3, "is_polar": false, "nearest_neighbours_Å": {"V–Cl": 2.51, "Pu–Cl": 2.74, "Tl–Cl": 3.21}, "neighbours": {"Tl": "6 Cl at 3.21 Å [TlCl₆ octahedron, angles 85 to 95°]", "Pu": "6 Cl at 2.74 Å [PuCl₆ octahedron, angles 79 to 95°]", "V": "6 Cl at 2.51 Å [VCl₆ octahedron, angles 87 to 94°]", "Cl": "1 V at 2.51 Å, 1 Pu at 2.74 Å and 1 Tl at 3.21 Å"}, "shortest_distances_of_other_pairs_Å": {"Pu–V": 3.94}, "lowest_mixture_of_other_formulas": [{"formula": "Tl2PuCl5", "space_group": "Pnma", "share_of_atoms": 0.444, "formation_energy_eV_per_atom": -1.865, "structure_is_from": "Alexandria"}, {"formula": "VCl2", "space_group": "P-3m1", "share_of_atoms": 0.333, "formation_energy_eV_per_atom": -1.615, "structure_is_from": "the Materials Project"}, {"formula": "PuCl3", "space_group": "P6_3/m", "share_of_atoms": 0.222, "formation_energy_eV_per_atom": -2.461, "structure_is_from": "the Materials Project"}], "energy_above_that_mixture_meV_per_atom": 38}, "notes_on_the_results": {"notes": ["Through its 6 Cl, Tl shares corners with 6 Pu and 6 V. Through its 6 Cl, Pu shares edges with 3 V, and corners with 6 Tl. Through its 6 Cl, V shares edges with 3 Pu, and corners with 6 Tl.", "An order of the f orbitals shifts atoms by up to 0.02 Å, which is averaged out in the structure that is given.", "Occupations of the f and d shells' natural orbitals, out of 1 for each spin, with U = 1 eV on Pu and 1 eV on V: Pu, majority 1.00, 0.99 × 4, 0.07 × 2 and minority 0.05, 0.04, 0.03, 0.02, 0.01 × 2, 0.00; V, majority 0.99 × 2, 0.98, 0.15 × 2 and minority 0.12 × 2, 0.03 × 3. These 5f orbitals are found without spin–orbit coupling, which would mix them, so the real states are combinations of them.", "The electrons with a U may settle in several states, and this is the lowest that a search found in this cell. The orbitals with a U have less symmetry than the starting structure, and the atoms were free to follow.", "Its band edges weren't searched for again with spin–orbit coupling, so its gap with that may be too wide."]}, "run_times": {"relaxation_and_ground_state": ["The learned potential PET-OMat, first guess at the structure, which DFT may not use (18 atoms): 11 s on 4 vCPUs (AMD EPYC).", "r²SCAN+U single point, 13 runs (spin-polarised): from 54 s (18 atoms, 32 k-points) to 10 min (18 atoms, 16 k-points) on 4 vCPUs, summing to 30 min.", "r²SCAN+U single point, 14 runs (36 atoms, spin-polarised, light settings): from 28 s to 80 s (both of those: 12 k-points) on 16 vCPUs (Intel Xeon), summing to 13 min.", "r²SCAN+U search for the lowest filling of the orbitals, 3 runs (spin-polarised, light settings): from 2.0 min (36 atoms, 4 k-points) to 6.5 min (18 atoms, 9 k-points) on 4 vCPUs, summing to 15 min.", "r²SCAN+U relaxation, 7 runs (spin-polarised): from 2.8 min (18 atoms, 16 k-points, 4 steps) to 14 min (36 atoms, 32 k-points, 4 steps) on 16 vCPUs (Intel Xeon), summing to 43 min.", "r²SCAN+U single point with band energies, 3 runs (36 atoms, spin-polarised): from 96 s (6 k-points, bands at 13 k-points) to 7.3 min (32 k-points, bands at 56 k-points) on 16 vCPUs (Intel Xeon), summing to 12 min.", "r²SCAN+U+SOC single point with band energies (36 atoms, 6 k-points, bands at 13 k-points): 11 min on 32 vCPUs (Intel Xeon).", "Together these used 27 vCPU-hours."]}}